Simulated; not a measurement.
{"material": "Nb₂Se₃ on 4H-SiC(000-1)", "family": "contacts to silicon carbide", "design": {"semiconductor": "4H-SiC", "face": "(000-1)", "contact": "Nb2Se3"}, "name": "Nb₂Se₃ on 4H-SiC(000-1)", "semiconductor": "4H-SiC", "semiconductor_face": "(000-1)", "contact": "Nb2Se3", "contact_structure": "relaxed from COD 2107255", "contact_space_group": "P2_1/m", "spin": "none, so any magnetic order is left out", "terminating_element": null, "segregated_element": null, "method": "Periodic cells of alternating semiconductor and contact, each with two interfaces and its own orientation of the contact, which takes the strain. The learned potential PET-MAD chose each cell's endings and arrangement. Our DFT code then relaxed all but the semiconductor's middle in r²SCAN (PAW, 480 eV). A barrier joins r²SCAN's Fermi level to the bulk's HSE06 band edges through the electrostatic potential in that middle, with spin–orbit coupling in the valence edge. It is the named face's, and the interface energy is the mean of that face's and the opposite one's. The interface energy is against the bulk semiconductor and the strained contact, whose strain energy is the learned potential's, at the chemical potentials given, which are in the middle of any range that is left free, and against the pure element for any added atoms. That with no reservoir has each cell at the potentials that favour it least, of those that the two crystals allow. A relaxation has settled once its forces are under 0.12 eV/Å and the next step promises under 0.03 eV, or once they are under 0.35 eV/Å and two steps have gained under 0.03 eV.", "check_against_measurements": {"summary": "This method failed its comparison with measurements on such contacts. Against 8 published barriers of cleanly laid or reacted contacts on bare 6H-SiC, it was 0.39 eV off (root mean square), and 0.18 eV too high on average. Seven more, on oxygen-covered 3C-SiC, were 0.71 eV too low. Over all 15, the difference between two contacts was 0.51 eV off, which is worse than the 0.41 eV of predicting none, and had the right sign in only 12 of 23 pairs that differ by 0.2 eV or more. Most compounds, and interface energies, are unchecked. The calculated gaps are 0.11 to 0.14 eV under the measured ones in Hara's thesis (Kyoto University). So these values are this method's, and aren't known to be a real contact's.", "properties": {}}, "notes": ["with one cell, the barrier is that of the arrangement found, and another search could give a different one", "on this polar face the barrier is rough, as the potential's slope in the semiconductor's middle is followed in a straight line to the face", "every interface is clean and at 0 K; the search lets the outer 3 to 4 Å of each crystal mix, which for a reactive metal can take up most or all of the contact, as that may be only 11 Å thick", "the search is short and can miss the lowest arrangement, and the barriers have no image lowering or band bending", "the k-mesh is shifted to leave out the zone's centre, so states at a band's very edge aren't sampled; a negative barrier means that the Fermi level lies in the band, and its size is rough", "VASP supplied the band edges' small steps from the k-mesh to the true extrema, and the spin–orbit shift", "the search could add or remove outer atoms, so the element that meets the contact needn't be the one that usually ends this face"], "electron_barrier_eV": 1.73, "hole_barrier_eV": 1.41, "hse06_band_gap_eV": 3.14, "interface_energy_J_per_m2": 2.05, "interface_energy_with_no_reservoir_J_per_m2": 2.55, "values_are": "means over the cells", "cells_without_a_result": 0, "barrier_standard_error_eV": 0.27, "barrier_standard_error_is": "from the 0.27 eV by which such a contact's cells usually scatter", "chemical_potentials_against_the_elements_eV": {"Si": -0.36, "C": -0.36, "Nb": -1.25, "Se": -0.83}, "cells": [{"contact_face": "(001)", "contact_strains_percent": [2.4, -6.8], "area_angstrom2": 65.5, "formula": "C64Nb21Se30Si72", "electron_barrier_eV": 1.73, "hole_barrier_eV": 1.41, "interface_energy_J_per_m2": 2.05, "rough_electron_barrier_at_the_opposite_face_eV": 0.76, "k_mesh": [4, 4, 1], "largest_force_eV_per_angstrom": 0.092, "relaxation_settled": true, "thickest_mixed_layer_angstrom": 0.0, "contact_atoms": 51, "contact_atoms_over_3.6_angstrom_from_the_semiconductors": 36, "structure_from_the_learned_potential": {"lattice_angstrom": [[6.152, 0.0, 0.0], [0.0, 10.655, 0.0], [-0.933, 2.656, 38.086]], "species": ["Se", "Se", "Se", "Se", "Se", "Se", "Nb", "Nb", "Nb", "Se", "Se", "Se", "Se", "Se", "Se", "Si", "Si", "Si", "Si", "Si", "Si", "Si", "Si", "C", "C", "C", "C", "C", "C", "C", "C", "Si", "Si", "Si", "Si", "Si", "Si", "Si", "Si", "C", "C", "C", "C", "C", "C", "C", "C", "Si", "Si", "Si", "Si", "Si", "Si", "Si", "Si", "C", "C", "C", "C", "C", "C", "C", "C", "Si", "Si", "Si", "Si", "Si", "Si", "Si", "Si", "C", "C", "C", "C", "C", "C", "C", "C", "Si", "Si", "Si", "Si", "Si", "Si", "Si", "Si", "C", "C", "C", "C", "C", "C", "C", "C", "Si", "Si", "Si", "Si", "Si", "Si", "Si", "Si", "C", "C", "C", "C", "C", "C", "C", "C", "Si", "Si", "Si", "Si", "Si", "Si", "Si", "Si", "C", "C", "C", "C", "C", "C", "C", "C", "Si", "Si", "Si", "Si", "Si", "Si", "Si", "Si", "C", "C", "C", "C", "C", "C", "C", "C", "Si", "Si", "Si", "Si", "Si", "Si", "Si", "Si", "Nb", "Nb", "Nb", "Nb", "Nb", "Nb", "Se", "Se", "Se", "Se", "Se", "Se", "Nb", "Nb", "Nb", "Se", "Se", "Se", "Se", "Se", "Se", "Nb", "Nb", "Nb", "Se", "Se", "Se", "Se", "Se", "Se", "Nb", "Nb", "Nb", "Nb", "Nb", "Nb"], "cartesian_positions_angstrom": [[3.227, 9.792, -15.845], [3.235, 6.18, -15.847], [3.164, 2.689, -15.936], [0.16, 4.379, -15.445], [0.184, 0.967, -15.432], [0.193, 7.979, -15.304], [4.009, 1.051, -14.024], [4.03, 4.295, -13.979], [4.655, 7.968, -13.131], [2.115, 2.698, -12.94], [5.918, 10.178, -12.707], [5.963, 5.773, -12.664], [2.805, 9.865, -12.591], [2.826, 6.159, -12.541], [5.283, 2.626, -12.535], [4.626, 7.991, -10.473], [1.629, 2.676, -10.5], [3.057, 10.562, -10.377], [6.107, 10.605, -10.392], [4.659, 2.664, -10.347], [3.067, 5.416, -10.326], [6.112, 5.37, -10.334], [1.515, 7.994, -10.355], [1.528, 0.885, -9.891], [3.116, 3.589, -9.839], [4.581, 0.867, -9.817], [0.065, 3.558, -9.82], [6.133, 8.877, -9.725], [1.501, 6.218, -9.713], [3.081, 8.836, -9.71], [4.604, 6.242, -9.715], [1.53, 0.887, -7.917], [3.089, 3.564, -7.889], [0.031, 3.555, -7.887], [4.603, 0.874, -7.885], [4.609, 6.228, -7.836], [6.145, 8.879, -7.845], [3.071, 8.864, -7.84], [1.526, 6.225, -7.826], [3.067, 1.78, -7.304], [6.148, 1.773, -7.3], [4.632, 4.434, -7.273], [1.534, 9.779, -7.266], [1.553, 4.436, -7.258], [4.606, 9.771, -7.245], [6.144, 7.11, -7.226], [3.067, 7.098, -7.221], [3.073, 7.102, -5.33], [4.611, 9.77, -5.342], [3.072, 1.779, -5.369], [4.619, 4.435, -5.354], [-0.002, 7.106, -5.333], [1.537, 9.775, -5.354], [-0.0, 1.776, -5.367], [1.544, 4.438, -5.347], [4.613, 6.209, -4.722], [0.001, 8.883, -4.724], [4.61, 0.895, -4.739], [0.004, 3.549, -4.736], [1.535, 6.211, -4.719], [3.072, 8.881, -4.724], [1.537, 0.894, -4.736], [3.08, 3.55, -4.735], [4.614, 6.215, -2.832], [0.0, 8.879, -2.832], [4.614, 0.888, -2.832], [0.0, 3.552, -2.832], [1.538, 6.215, -2.832], [3.076, 8.879, -2.832], [1.538, 0.888, -2.832], [3.076, 3.552, -2.832], [6.152, 5.327, -2.209], [1.538, 7.991, -2.209], [0.0, 0.0, -2.209], [1.538, 2.664, -2.209], [3.076, 5.327, -2.209], [4.614, 7.991, -2.209], [3.076, 10.655, -2.209], [4.614, 2.664, -2.209], [6.152, 5.327, -0.315], [1.538, 7.991, -0.315], [0.0, 0.0, -0.315], [1.538, 2.664, -0.315], [3.076, 5.327, -0.315], [4.614, 7.991, -0.315], [3.076, 10.655, -0.315], [4.614, 2.664, -0.315], [4.614, 6.215, 0.315], [0.0, 8.879, 0.315], [4.614, 0.888, 0.315], [0.0, 3.552, 0.315], [1.538, 6.215, 0.315], [3.076, 8.879, 0.315], [1.538, 0.888, 0.315], [3.076, 3.552, 0.315], [4.614, 6.215, 2.203], [0.0, 8.879, 2.203], [4.614, 0.888, 2.203], [0.0, 3.552, 2.203], [1.538, 6.215, 2.203], [3.076, 8.879, 2.203], [1.538, 0.888, 2.203], [3.076, 3.552, 2.203], [3.076, 7.103, 2.826], [4.614, 9.767, 2.826], [3.076, 1.776, 2.826], [4.614, 4.44, 2.826], [0.0, 7.103, 2.826], [1.538, 9.767, 2.826], [0.0, 1.776, 2.826], [1.538, 4.44, 2.826], [3.075, 7.101, 4.716], [4.618, 9.781, 4.722], [3.06, 1.771, 4.721], [4.622, 4.427, 4.722], [-0.017, 7.097, 4.722], [1.548, 9.754, 4.722], [-0.001, 1.776, 4.715], [1.541, 4.452, 4.721], [4.59, 6.195, 5.363], [-0.001, 8.877, 5.337], [4.608, 0.915, 5.36], [0.025, 3.541, 5.36], [1.531, 6.24, 5.36], [3.104, 8.867, 5.36], [1.515, 0.868, 5.358], [3.075, 3.55, 5.337], [3.074, 3.548, 7.206], [0.0, 8.879, 7.207], [1.515, 6.28, 7.253], [3.147, 8.86, 7.255], [4.563, 6.16, 7.258], [4.596, 0.953, 7.255], [1.488, 0.837, 7.253], [0.068, 3.531, 7.255], [3.075, -0.0, 7.778], [6.149, 5.322, 7.788], [2.958, 5.298, 7.884], [4.646, 2.771, 7.886], [1.572, 8.101, 7.883], [4.698, 7.902, 7.888], [6.041, 10.627, 7.892], [1.616, 2.577, 7.888], [3.082, 10.659, 9.621], [6.142, 5.323, 9.636], [4.603, 3.258, 9.773], [2.556, 5.024, 9.774], [1.546, 8.58, 9.772], [5.153, 7.679, 9.778], [2.055, 2.386, 9.782], [5.642, 10.355, 9.787], [3.675, 8.909, 11.417], [4.248, 1.417, 11.463], [4.316, 5.66, 11.466], [0.607, 3.587, 11.466], [1.293, 0.344, 11.456], [1.224, 6.722, 11.456], [2.998, 3.551, 12.754], [0.013, 8.878, 12.869], [3.121, 7.138, 13.172], [6.114, 1.744, 13.226], [3.15, 10.611, 13.246], [6.097, 5.355, 13.309], [1.115, 3.545, 14.976], [1.025, 7.41, 14.826], [1.033, -0.301, 14.826], [2.356, 5.439, 16.05], [2.534, 8.875, 16.234], [2.367, 1.661, 16.065], [5.003, 3.537, 16.047], [5.161, 7.026, 16.243], [5.15, 0.094, 16.22], [0.319, 5.043, 17.468], [0.294, 8.897, 17.335], [0.328, 2.027, 17.461], [4.208, 5.3, 18.945], [4.294, 8.916, 19.005], [4.269, 1.759, 19.014], [1.285, 3.53, 19.361], [1.221, 7.104, 19.25], [1.246, 0.009, 19.313], [3.7, 3.53, 20.766], [3.699, 7.127, 20.717], [3.726, -0.005, 20.828], [5.948, 5.341, 20.817], [6.0, 8.883, 20.928], [5.976, 1.745, 20.946]]}, "structure_relaxed_in_r2scan": {"lattice_angstrom": [[6.152, 0.0, 0.0], [0.0, 10.655, 0.0], [-0.852, 2.669, 38.097]], "species": ["Se", "Se", "Se", "Se", "Se", "Se", "Nb", "Nb", "Nb", "Se", "Se", "Se", "Se", "Se", "Se", "Si", "Si", "Si", "Si", "Si", "Si", "Si", "Si", "C", "C", "C", "C", "C", "C", "C", "C", "Si", "Si", "Si", "Si", "Si", "Si", "Si", "Si", "C", "C", "C", "C", "C", "C", "C", "C", "Si", "Si", "Si", "Si", "Si", "Si", "Si", "Si", "C", "C", "C", "C", "C", "C", "C", "C", "Si", "Si", "Si", "Si", "Si", "Si", "Si", "Si", "C", "C", "C", "C", "C", "C", "C", "C", "Si", "Si", "Si", "Si", "Si", "Si", "Si", "Si", "C", "C", "C", "C", "C", "C", "C", "C", "Si", "Si", "Si", "Si", "Si", "Si", "Si", "Si", "C", "C", "C", "C", "C", "C", "C", "C", "Si", "Si", "Si", "Si", "Si", "Si", "Si", "Si", "C", "C", "C", "C", "C", "C", "C", "C", "Si", "Si", "Si", "Si", "Si", "Si", "Si", "Si", "C", "C", "C", "C", "C", "C", "C", "C", "Si", "Si", "Si", "Si", "Si", "Si", "Si", "Si", "Nb", "Nb", "Nb", "Nb", "Nb", "Nb", "Se", "Se", "Se", "Se", "Se", "Se", "Nb", "Nb", "Nb", "Se", "Se", "Se", "Se", "Se", "Se", "Nb", "Nb", "Nb", "Se", "Se", "Se", "Se", "Se", "Se", "Nb", "Nb", "Nb", "Nb", "Nb", "Nb"], "cartesian_positions_angstrom": [[3.178, 9.769, -15.802], [3.17, 6.16, -15.829], [3.102, 2.677, -15.92], [0.115, 4.381, -15.453], [0.134, 0.959, -15.42], [0.154, 7.956, -15.323], [3.972, 1.033, -14.046], [4.026, 4.298, -14.025], [4.632, 7.978, -13.189], [2.085, 2.699, -12.892], [5.913, 10.144, -12.729], [5.982, 5.832, -12.671], [2.76, 9.829, -12.577], [2.815, 6.19, -12.55], [5.253, 2.617, -12.54], [4.629, 7.993, -10.487], [1.621, 2.676, -10.497], [3.058, 10.565, -10.383], [6.108, 10.603, -10.407], [4.661, 2.666, -10.358], [3.068, 5.411, -10.335], [6.116, 5.379, -10.349], [1.549, 7.998, -10.354], [1.525, 0.885, -9.882], [3.116, 3.587, -9.828], [4.587, 0.872, -9.813], [0.062, 3.567, -9.818], [6.149, 8.875, -9.743], [1.509, 6.221, -9.714], [3.1, 8.846, -9.702], [4.605, 6.242, -9.716], [1.533, 0.886, -7.921], [3.094, 3.567, -7.892], [0.033, 3.562, -7.891], [4.606, 0.874, -7.89], [4.613, 6.232, -7.845], [6.154, 8.879, -7.864], [3.084, 8.865, -7.847], [1.528, 6.227, -7.836], [3.071, 1.783, -7.293], [6.152, 1.778, -7.293], [4.635, 4.44, -7.264], [1.542, 9.779, -7.259], [1.556, 4.44, -7.249], [4.618, 9.772, -7.239], [6.148, 7.113, -7.223], [3.072, 7.1, -7.219], [3.075, 7.103, -5.335], [4.617, 9.771, -5.348], [3.074, 1.778, -5.369], [4.622, 4.438, -5.357], [0.0, 7.108, -5.337], [1.54, 9.775, -5.357], [0.002, 1.776, -5.37], [1.546, 4.438, -5.349], [4.616, 6.212, -4.72], [0.004, 8.884, -4.721], [4.614, 0.894, -4.735], [0.005, 3.548, -4.732], [1.538, 6.212, -4.718], [3.076, 8.882, -4.723], [1.539, 0.893, -4.734], [3.083, 3.55, -4.732], [4.614, 6.215, -2.832], [0.0, 8.879, -2.832], [4.614, 0.888, -2.832], [0.0, 3.552, -2.832], [1.538, 6.215, -2.832], [3.076, 8.879, -2.832], [1.538, 0.888, -2.832], [3.076, 3.552, -2.832], [6.152, 5.327, -2.209], [1.538, 7.991, -2.209], [0.0, 0.0, -2.209], [1.538, 2.664, -2.209], [3.076, 5.327, -2.209], [4.614, 7.991, -2.209], [3.076, 10.655, -2.209], [4.614, 2.664, -2.209], [6.152, 5.327, -0.315], [1.538, 7.991, -0.315], [0.0, 0.0, -0.315], [1.538, 2.664, -0.315], [3.076, 5.327, -0.315], [4.614, 7.991, -0.315], [3.076, 10.655, -0.315], [4.614, 2.664, -0.315], [4.614, 6.215, 0.315], [0.0, 8.879, 0.315], [4.614, 0.888, 0.315], [0.0, 3.552, 0.315], [1.538, 6.215, 0.315], [3.076, 8.879, 0.315], [1.538, 0.888, 0.315], [3.076, 3.552, 0.315], [4.614, 6.215, 2.203], [0.0, 8.879, 2.203], [4.614, 0.888, 2.203], [0.0, 3.552, 2.203], [1.538, 6.215, 2.203], [3.076, 8.879, 2.203], [1.538, 0.888, 2.203], [3.076, 3.552, 2.203], [3.076, 7.103, 2.826], [4.614, 9.767, 2.826], [3.076, 1.776, 2.826], [4.614, 4.44, 2.826], [0.0, 7.103, 2.826], [1.538, 9.767, 2.826], [0.0, 1.776, 2.826], [1.538, 4.44, 2.826], [3.075, 7.102, 4.721], [4.618, 9.781, 4.726], [3.059, 1.772, 4.726], [4.622, 4.427, 4.725], [-0.015, 7.101, 4.726], [1.546, 9.755, 4.726], [-0.001, 1.776, 4.72], [1.542, 4.453, 4.726], [4.593, 6.192, 5.358], [-0.002, 8.879, 5.335], [4.606, 0.915, 5.357], [0.026, 3.544, 5.359], [1.53, 6.241, 5.359], [3.103, 8.87, 5.358], [1.514, 0.867, 5.358], [3.074, 3.55, 5.332], [3.073, 3.549, 7.209], [-0.002, 8.879, 7.215], [1.519, 6.275, 7.261], [3.14, 8.863, 7.259], [4.572, 6.163, 7.258], [4.594, 0.948, 7.258], [1.488, 0.838, 7.261], [0.061, 3.536, 7.261], [3.073, -0.0, 7.79], [6.155, 5.324, 7.808], [2.97, 5.297, 7.883], [4.64, 2.765, 7.883], [1.567, 8.092, 7.882], [4.691, 7.906, 7.884], [6.041, 10.626, 7.894], [1.609, 2.583, 7.884], [3.082, 10.666, 9.637], [6.125, 5.324, 9.665], [4.615, 3.21, 9.778], [2.603, 5.048, 9.776], [1.582, 8.533, 9.773], [5.094, 7.676, 9.775], [2.005, 2.382, 9.777], [5.635, 10.403, 9.797], [3.674, 8.926, 11.411], [4.25, 1.406, 11.471], [4.332, 5.668, 11.465], [0.606, 3.59, 11.47], [1.304, 0.326, 11.448], [1.261, 6.708, 11.47], [2.993, 3.552, 12.798], [-0.0, 8.879, 12.866], [3.143, 7.159, 13.19], [6.14, 1.726, 13.214], [3.154, 10.604, 13.263], [6.115, 5.369, 13.3], [1.167, 3.552, 14.955], [1.013, 7.41, 14.787], [1.023, -0.343, 14.793], [2.375, 5.442, 16.086], [2.478, 8.853, 16.272], [2.356, 1.64, 16.083], [5.062, 3.521, 16.014], [5.188, 7.029, 16.271], [5.15, 0.088, 16.22], [0.33, 4.993, 17.497], [0.262, 8.922, 17.399], [0.332, 2.049, 17.511], [4.211, 5.29, 18.964], [4.251, 8.916, 19.018], [4.263, 1.757, 19.038], [1.295, 3.523, 19.408], [1.224, 7.09, 19.302], [1.253, 0.019, 19.371], [3.71, 3.529, 20.791], [3.69, 7.115, 20.737], [3.721, -0.008, 20.844], [5.962, 5.335, 20.832], [6.011, 8.874, 20.908], [5.996, 1.759, 20.956]]}}], "notes_on_the_results": {"notes": ["the search could add or remove atoms at the chemical potentials given, as if from a reservoir, and the interface energy includes what that gained; had the two crystals been their only source, with pure elements left over, the same cells would give 2.55 J/m², or less if those elements reacted in turn"]}, "run_times": ["structure search with the learned potential PET-MAD (187 atoms): 809 s on 16 vCPUs (Intel Xeon).", "r²SCAN relaxation in our DFT code (187 atoms): 202 s on 16 vCPUs (AMD EPYC).", "r²SCAN single point in our DFT code (187 atoms): 1,461 s on 16 vCPUs (Intel Xeon)."]}